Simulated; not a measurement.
{"formula": "MoPd5Cu4", "space_group": "P4/mmm", "property": "electric field gradients and quadrupole couplings", "method": {"name": "r²SCAN", "program": "our DFT code", "known_error": "In our tests on 74 crystals, 83 quadrupole couplings of various elements lay typically 10% from the measured ones, and within 25% four times in five, though small ones can be far off."}, "notes": ["The gradients are for atoms at rest. Vzz is the tensor's principal value of largest size. A coupling is the size of eQVzz/h, for the isotope's tabulated quadrupole moment Q (Stone, IAEA, INDC(NDS)-0833, 2021). A site's number counts its element's sites in the structure's order."], "caution": "Some of these results are doubtful; see the notes after them.", "structure": {"cell": {"a": 2.782, "c": 17.555}, "sites": [["Mo", "1a", 0, 0, 0], ["Pd", "1d", 0.5, 0.5, 0.5], ["Pd", "2h", 0.5, 0.5, 0.109], ["Pd", "2h", 0.5, 0.5, 0.3058], ["Cu", "2g", 0, 0, 0.2095], ["Cu", "2g", 0, 0, 0.403]], "relaxed_in": "r²SCAN", "starting_structure": "a calculated one from the Alexandria database"}, "values": {"sites": {"Mo": {"Vzz_1e21_V_per_m2": 0.48, "asymmetry": 0.0, "isotope": "95Mo", "quadrupole_coupling_size_MHz": 0.256, "highest_NQR_line_MHz": 0.077}, "Pd1": {"Vzz_1e21_V_per_m2": 0.89, "asymmetry": 0.0, "isotope": "105Pd", "quadrupole_coupling_size_MHz": 14.2, "highest_NQR_line_MHz": 4.25}, "Pd2": {"Vzz_1e21_V_per_m2": 1.96, "asymmetry": 0.0, "isotope": "105Pd", "quadrupole_coupling_size_MHz": 31.3, "highest_NQR_line_MHz": 9.38}, "Pd3": {"Vzz_1e21_V_per_m2": 1.56, "asymmetry": 0.0, "isotope": "105Pd", "quadrupole_coupling_size_MHz": 24.9, "highest_NQR_line_MHz": 7.46}, "Cu1": {"Vzz_1e21_V_per_m2": 0.43, "asymmetry": 0.0, "Vzz_axis": "along c", "isotope": "63Cu", "quadrupole_coupling_size_MHz": 2.26, "highest_NQR_line_MHz": 1.13}, "Cu2": {"Vzz_1e21_V_per_m2": -0.8, "asymmetry": 0.0, "Vzz_axis": "along c", "isotope": "63Cu", "quadrupole_coupling_size_MHz": 4.24, "highest_NQR_line_MHz": 2.12}}}, "ground_state": {"method": "r²SCAN", "program": "our DFT code", "energy_above_hull_meV_per_atom": 17, "magnetic_order": "none"}, "notes_on_the_results": {"notes": ["By Löwdin's projections, Cu1's d orbitals hold 9.77 electrons, and dxy + dx²−y² − (dxz + dyz)/2 − dz² is +0.01, with z along the axis of Vzz; Cu2's d orbitals hold 9.77 electrons, and dxy + dx²−y² − (dxz + dyz)/2 − dz² is 0.00, with z along the axis of Vzz. These counts move charge from anions to cations, so they compare only between sites with like neighbours, and to about 0.03 electron. A positive imbalance makes Vzz more positive, but uneven p orbitals, which aren't counted, often outweigh it.", "The gradient at Pd1, Pd2 and Pd3 is what is left of large parts that cancel. In our repeats of gradients over 0.3 × 10²¹ V/m² that passed our other checks, our DFT code's and VASP's sizes differed by over a quarter at 3 of 36 sites of Pd and 12 of 55 of Pt.", "At Mo, Pd1, Pd2 and Pd3, a coarser mesh of k-points may change the gradient by up to a quarter, or by 0.04 × 10²¹ V/m² where it is small."]}, "run_times": {"this_property": ["Our DFT code, r²SCAN single point with electric field gradients (10 atoms, 2,904 k-points): 23 s on 16 vCPUs (AMD EPYC).", "Our DFT code, r²SCAN single point with electric field gradients (10 atoms, 1,352 k-points): 43 s on 4 vCPUs (AMD EPYC).", "Our DFT code, r²SCAN single point (10 atoms, 676 k-points): 33 s on 4 vCPUs (AMD EPYC).", "Together these used 11 vCPU-minutes."]}}